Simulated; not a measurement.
{"formula": "Rb3Mn2Cl7", "space_group": "I4/mmm", "property": "Raman spectrum", "method": {"name": "harmonic modes at Γ, from force constants by displacements in r²SCAN+U+rVV10, and Raman tensors by perturbation theory in PBEsol, with Placzek's formula for a powder's areas at 532 nm and 300 K, off resonance", "program": "The DFT code, with our own scripts for the modes, their symmetries and their areas", "known_error": "In our tests on 11 magnets with a gap, ten of them with a U, half of 62 measured Raman lines were met within 1.2%, and nine in ten within 3.8%."}, "notes": ["Strongest means of largest area. Widths aren't calculated, and a narrow line may stand taller.", "At third order the DFT code takes a magnet only in a GGA without a U, whose gap is usually far too narrow, and the response may then be several times too large. So the lines' areas, the permittivity and any longitudinal frequency are unsettled, and nothing that rests on them counts as a value.", "Only a few kinds of bond are examined in naming a mode's motion, so it may also stretch others.", "The magnetic order has less symmetry than the atoms, and the modes are averaged over its domains, so any splitting that it causes is left out.", "Scattering by magnons is left out.", "The remaining notes are on the crystal's structure and ground state.", "In our tests on five chlorides and bromides, the gap in r²SCAN with a U was up to 1.5 eV too narrow.", "r²SCAN+U+rVV10 can choose the wrong magnetic order, or give one to a crystal that really has none."], "caution": "Some of these results are doubtful; see the notes after them.", "structure": {"cell": {"a": 5.03, "c": 26.048}, "sites": [["Rb", "2a", 0, 0, 0], ["Rb", "4e", 0, 0, 0.1815], ["Mn", "4e", 0, 0, 0.4015], ["Cl", "2b", 0, 0, 0.5], ["Cl", "4e", 0, 0, 0.3057], ["Cl", "8g", 0, 0.5, 0.0947]], "relaxed_in": "r²SCAN+U+rVV10 (U = 1.7 eV on Mn)", "starting_structure": "a calculated one from the Materials Project"}, "values": {"lines_allowed_by_symmetry": 10, "strongest_line_cm-1": null, "strongest_line_percent_of_area": null, "strongest_line_efficiency_1e-9_per_cm_per_sr": null, "total_efficiency_1e-9_per_cm_per_sr": null, "lines": [{"frequency_cm-1": 37, "symmetry": "Eg", "area_percent_of_strongest": null, "kinetic_energy_and_motion": "Rb 57%, Cl 30%"}, {"frequency_cm-1": 73, "symmetry": "Eg", "area_percent_of_strongest": null, "kinetic_energy_and_motion": "Rb 40%, Cl 36%, Mn 24%"}, {"frequency_cm-1": 82, "symmetry": "A1g", "area_percent_of_strongest": null, "kinetic_energy_and_motion": "Rb 80%, Cl 19%"}, {"frequency_cm-1": 97, "symmetry": "Eg", "area_percent_of_strongest": null, "kinetic_energy_and_motion": "Cl 87%"}, {"frequency_cm-1": 106, "symmetry": "A1g", "area_percent_of_strongest": null, "kinetic_energy_and_motion": "Cl 46%, Mn 42%"}, {"frequency_cm-1": 111, "symmetry": "B1g", "area_percent_of_strongest": null, "kinetic_energy_and_motion": "Cl 100%"}, {"frequency_cm-1": 120, "symmetry": "Eg", "area_percent_of_strongest": null, "kinetic_energy_and_motion": "Cl 64%, Mn 34%"}, {"frequency_cm-1": 163, "symmetry": "A1g", "area_percent_of_strongest": null, "kinetic_energy_and_motion": "Cl 73%, Mn 20%"}, {"frequency_cm-1": 249, "symmetry": "A1g", "area_percent_of_strongest": null, "kinetic_energy_and_motion": "Cl 62%, Mn 37%; stretches Mn–Cl"}, {"frequency_cm-1": 254, "symmetry": "Eg", "area_percent_of_strongest": null, "kinetic_energy_and_motion": "Cl 83%, Mn 17%; stretches Mn–Cl"}], "optical_modes_by_where_symmetry_allows_them": {"Raman": "4A1g + B1g + 5Eg", "infrared": "5A2u + 6Eu", "neither Raman nor infrared": "B2u"}, "mean_electronic_permittivity_in_PBEsol": null}, "ground_state": {"method": "r²SCAN+U+rVV10", "program": "dft", "energy_above_hull_meV_per_atom": 0, "magnetic_order": "antiferromagnetic"}, "notes_on_the_results": {"notes": ["Its lines under 50 cm⁻¹ aren't counted among the strongest, in the shares or in the efficiencies. They lie close to the laser's own line, and their areas go nearly as the inverse square of an unsure frequency. As calculated, and in percent of the strongest line above 50 cm⁻¹, the area is under 1 at 37 cm⁻¹.", "By the unsettled areas, the line of largest area above 50 cm⁻¹, at 73 cm⁻¹ and of symmetry Eg, has an efficiency of 18.8 × 10⁻⁹ per cm and steradian, and 28% of the area of all the lines above 50 cm⁻¹. Together, they have 67.9 × 10⁻⁹ per cm and steradian.", "The line at 249 cm⁻¹ is 91% as strong as the strongest, so a small error could make them change places.", "For the three strongest lines above 50 cm⁻¹ by the unsettled areas, the sites with at least 15% of the kinetic energy are: Rb2 (40%), Mn (24%) and Cl2 (23%) in the Eg line at 73 cm⁻¹; Cl2 (62%) and Mn (37%) in the A1g line at 249 cm⁻¹; Rb2 (80%) and Cl3 (18%) in the A1g line at 82 cm⁻¹. An element's sites are numbered in the structure's order.", "The Raman tensors hadn't quite settled with the k-points and the real-space grids. The DFT code bounds their error by 15% of the largest entry, and a strength goes as their square.", "With a least direct gap of only 2.46 eV in PBEsol, the Raman strengths are rough, and in our test a gap of 1.2 eV gave ZnO the wrong strongest line. They grow fast as a gap narrows, so any error in the gap shows in them, and a laser of 2.33 eV that is near the real gap, or above it, gives other strengths, by resonance.", "A separate calculation of its harmonic spectrum, by frozen waves, found no imaginary mode at its own wavevectors.", "The remaining notes are on the crystal's structure and ground state.", "Learned potentials relaxed some other structures of this formula and put them higher, and DFT didn't calculate them, so one may still be lower."]}, "run_times": {"this_property": ["r²SCAN+U+rVV10 finite-difference Γ-point phonons with their ground state (24 atoms, 24 k-points, spin-polarised): 6.8 min on 16 vCPUs (AMD EPYC).", "PBEsol single point, 2 runs (24 atoms, 24 k-points, spin-polarised): 26 to 29 s each on 4 vCPUs (Intel Xeon).", "PBEsol single point (24 atoms, 64 k-points, spin-polarised): 31 s on 16 vCPUs (Intel Xeon).", "PBEsol DFPT Raman tensors and χ⁽²⁾ with their ground state (24 atoms, 20 k-points, 192-point k-mesh for the field's response in a reduced basis, spin-polarised): 82 min on 32 vCPUs (Intel Xeon).", "PBEsol single point with band energies, 2 runs (24 atoms, 64 k-points, spin-polarised): 24 s (bands at 30 k-points) and 42 s (bands at 40 k-points) on 16 vCPUs (Intel Xeon).", "Together these used 46 vCPU-hours."]}}